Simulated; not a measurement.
{"title": "First ligand exchange, on θ-TaN(0001), with a full layer of NH in the places of the next N: SiH₃(NiPr₂) binds at N–H and loses NiPr₂ as HNiPr₂", "sort": "first ligand exchange", "process": "Steps of this sort occur in a precursor's half-cycle of atomic layer deposition. These molecules and this surface are one of many combinations that were calculated for comparison, and need not be a working process.", "equation": "N–H* + SiH₃(NiPr₂) → N–SiH₃* + HNiPr₂", "notation": "A star marks what is bound to the surface. NiPr₂ is diisopropylamido.", "surface": "θ-TaN(0001), with a full layer of NH in the places of the next N", "molecules": ["SiH₃(NiPr₂), (diisopropylamino)silane (DIPAS)", "HNiPr₂, diisopropylamine"], "series": [{"series": "on several surfaces: SiH₃(NiPr₂) binds at X–H and loses NiPr₂ as HNiPr₂", "what_changes": "the surface", "here": "θ-TaN(0001), with a full layer of NH in the places of the next N"}], "method": {"slab": "The slab was cut from the bulk crystal, with 7 atomic layers, and Ta outermost on both sides. The lowest 3 are held at the bulk's places. The cell has r²SCAN+rVV10's own lattice constants. θ-TaN has the structure of WC, and isn't the usual hexagonal phase, ε. Barrier films are mostly cubic or amorphous. The full, ordered layer is an idealised ending. For this record DFT relaxed all but the 36 held atoms of the slab's 108 (Ta₄₈N₄₈H₁₂), in a periodic cell of 10.15 by 10.15 Å at 120° (0.89 nm²) that is 30 Å high.", "dft": "Plane-wave PAW DFT in our DFT code, with a cutoff of 510 eV (around which the plane waves fade out), a 3×3 mesh of k-points shifted from Γ by 0.5 and 0.5 of a step, Gaussian smearing of 0.2 eV and a dipole correction. Each gas is one molecule in a box, at the same cutoff. Structures were converged on r²SCAN+rVV10's own forces, to 0.03 eV/Å unless a doubt says otherwise, by our optimiser, in which a learned potential only chooses the next point. Each energy is then a single point with a search for lower electronic states, magnetic ones included. The values in rev-vdW-DF2 and RPBE are such single points on r²SCAN+rVV10's structures, and not those methods' own minima or saddles. RPBE has no dispersion term, so can put a state that dispersion binds, as it does a large adsorbed molecule, far too high. The values on a finer k-mesh are single points on the same structures.", "search": "Paths were searched with the potential PET-MAD (PET-MAD-S 1.6, learned from r²SCAN without spin), with D3(BJ) added. From 3 choices of reacting atoms it relaxed 324 poses with the bonds half made, tried to climb from 52 of them to saddles, and drove the bonds from 30 other starts, and found 50 paths, repeats included. The choices were of these sorts: at an NH bonded to three Ta, with that group's own hydrogen; at an NH bonded to three Ta, with the proton of a neighbour, an NH bonded to three Ta. A second learned potential made 164 further searches for saddles and relaxed 200 poses of the adsorbed gas. 8 of the lowest paths were then tried in DFT. A path, or another reaction altogether, may exist.", "warnings": "The optimiser's points go through the program's interface for dynamics, which can warn of a trajectory's energy whenever the search jumps to an unrelated structure. A real change of electronic state at a given structure shows against its single point, and is then listed as a doubt."}, "known_errors": ["This sort of step missed our check against measurements. Against 4 measured apparent activation energies, of silanes with silica's OH and of water with Al–CH₃, with zero-point terms added, r²SCAN+rVV10 was off by 0.27 eV on average (31% of their mean size), and too low in 2. On the same structures the error was 0.26 eV (30%) in HSE06-D3(BJ), 0.28 eV (33%) in rev-vdW-DF2, 0.48 eV (56%) in RPBE. Of 5 differences over 0.3 eV between those cases, r²SCAN+rVV10 had the right sign in 3, and was off by 0.45 eV (55%) on average. One reference was measured in supercritical CO₂, and one is our slope through two measured rates. No barrier of a metal precursor, or on a nitride, was checked. As a rough test of energies, one molecule's ligand exchanges in r²SCAN+rVV10 released this share of a whole cycle's measured heat, which includes the film's condensation: 72% for Al₂O₃.", "In 97 random steps of this kind, searched with one potential, a second search with twice the tries found a path more than 0.1 eV lower, or one with no barrier, in 16, where barriers averaged 0.9 eV. Three slower ones hadn't ended, and neither search can find a mechanism that wasn't among its routes.", "On our structures, mostly of non-metals, VASP's single points repeated 133 of r²SCAN+rVV10's barriers to 0.008 eV on average (1% of their mean size), and 159 reaction energies to 0.012 eV (1%). A finer k-mesh moved such values by under 0.01 eV on average (under 1%), and by 0.17 eV at most.", "Energies are electronic ones, extrapolated to no smearing, with no zero-point, thermal or entropy terms and no spin–orbit coupling. They hold for this slab and coverage, and the slab's size wasn't varied for this case."], "doubts": ["Some of these results are doubtful; see the notes after them."], "reacting_bonds": {"where_the_product's_search_began": "at an NH bonded to three Ta, with the proton of a neighbour, an NH bonded to three Ta", "bonds_to_form": ["H108–N116", "Si109–N85"], "bonds_to_break": ["N107–H108"], "pairs_that_the_search_drew_together": ["H86–N107"], "bonds_free_to_break_or_stay": ["Si109–N116", "N85–H86"]}, "outcome": "No path for this step was found, so the barrier is unknown. One search ended thus: “The search hadn't ended after 104 DFT calculations.” The product is the lowest that a separate search with the potential found, relaxed by DFT.", "values": [{"quantity": "barrier", "definition": "No path was found.", "eV": null}, {"quantity": "adsorption energy", "definition": "The energy of the adsorbed complex less that of the reactants apart. It's negative where the gas binds, before it reacts. Only places near the reacting sites were searched.", "eV": {"r²SCAN+rVV10": -0.64, "rev-vdW-DF2": -0.45, "RPBE": 0.41, "r²SCAN+rVV10 on a finer k-mesh": -0.64}, "agreement": "The slab's 2 methods with dispersion agree on the sign, and span 0.19 eV, or 30% of r²SCAN+rVV10's value. RPBE, without dispersion, has the opposite sign to r²SCAN+rVV10."}, {"quantity": "reaction energy", "definition": "The energy of the products apart less that of the reactants apart. It's negative where the step releases energy.", "eV": {"r²SCAN+rVV10": -0.85, "rev-vdW-DF2": -0.69, "RPBE": -0.41, "r²SCAN+rVV10 on a finer k-mesh": -0.84}, "agreement": "The slab's 2 methods with dispersion agree on the sign, and span 0.16 eV, or 19% of r²SCAN+rVV10's value. RPBE, without dispersion, has the same sign as r²SCAN+rVV10."}], "notes": ["In rev-vdW-DF2 the atoms' moments differ much from r²SCAN+rVV10's in the surface before the step, the adsorbed complex and the surface after the step.", "In RPBE the atoms' moments differ much from r²SCAN+rVV10's in the surface before the step, the adsorbed complex and the surface after the step.", "r²SCAN+rVV10 on a finer k-mesh's values are less sure, since the program warned of the surface before the step, the adsorbed complex and the surface after the step (unconfirmed state).", "In r²SCAN+rVV10 on a finer k-mesh the atoms' moments differ much from r²SCAN+rVV10's in the surface after the step."], "states": {"about": "All of these are r²SCAN+rVV10's, unless a key names another method. An atom's number is its place in the cell, and a bonded neighbour is any atom within about 1.3 times the sum of the covalent radii, which at a saddle can be a mere contact. Energies count from the surface before the step, with any arriving gas far away. Stiff vibrations are the harmonic ones above 1300 cm⁻¹, of the atoms around the reacting bonds alone. Atoms' moments are Hirshfeld's. Where a molecule has no bound empty level, its LUMO is a state of its box. The dipole is the whole cell's, and is positive where its positive end is on top.", "in_order": [{"state": "the surface before the step", "is": "a minimum", "lengths_Å": {"N107–H108": 1.01, "H86–N107": 3.1, "N85–H86": 1.01}, "stiff_vibrations_per_cm": [3526, 3528], "bonded_neighbours_Å": {"N85": "H86 1.01, Ta74 2.09, Ta77 2.09, Ta73 2.09", "H86": "N85 1.01", "N107": "H108 1.01, Ta73 2.09, Ta84 2.09, Ta76 2.09", "H108": "N107 1.01"}, "bader_charges_e": {"N85": -1.43, "H86": 0.35, "N107": -1.43, "H108": 0.35}, "moments_muB": {"cell": 0.34, "N85": 0.02, "H86": 0.0, "N107": 0.02, "H108": 0.0}, "work_function_eV": 2.92, "cell's_moment_by_method_muB": {"r²SCAN+rVV10": 0.3, "rev-vdW-DF2": 0.0, "RPBE": 0.0}, "dipole_e_Å": 1.13}, {"state": "the arriving gas", "is": "a molecule of SiC₆H₁₇N", "lengths_Å": {"Si109–N116": 1.72}, "stiff_vibrations_per_cm": [1373, 1407, 2146, 2210, 2216, 3000, 3028], "bonded_neighbours_Å": {"Si109": "H111 1.48, H112 1.48, H110 1.49, N116 1.72", "N116": "C114 1.47, C117 1.47, Si109 1.72"}, "bader_charges_e": {"Si109": 2.9, "N116": -1.54}, "homo_lumo_gap_eV": {"r²SCAN+rVV10": 4.97}}, {"state": "the adsorbed complex", "is": "a minimum off the path, the lowest that was found with the gas whole, which may lie at another site", "energy_eV": -0.64, "lengths_Å": {"Si109–N116": 1.72, "H112–H92": 2.05, "H121–H108": 2.06}, "bonded_neighbours_Å": {"H92": "N91 1.01", "H108": "N107 1.01", "Si109": "H112 1.48, H111 1.49, H110 1.50, N116 1.72", "H112": "Si109 1.48", "N116": "C114 1.47, C117 1.48, Si109 1.72", "H121": "C113 1.09"}, "bader_charges_e": {"H92": 0.36, "H108": 0.36, "Si109": 2.9, "H112": -0.7, "N116": -1.53, "H121": 0.02, "sum over the atoms from the gas": 0.0}, "moments_muB": {"cell": 0.71, "H92": 0.0, "H108": 0.0, "Si109": 0.0, "H112": 0.0, "N116": 0.0, "H121": 0.0}, "work_function_eV": 2.7, "dipole_e_Å": 1.25}, {"state": "the surface after the step", "is": "a minimum", "lengths_Å": {"Si109–N85": 1.69, "H86–N107": 1.01, "N85–H86": 3.14}, "stiff_vibrations_per_cm": [2131, 2132, 2158, 3529], "bonded_neighbours_Å": {"N85": "Si109 1.69, Ta74 2.11, Ta73 2.11, Ta77 2.12", "H86": "N107 1.01", "N107": "H86 1.01, Ta84 2.09, Ta76 2.09, Ta73 2.10", "Si109": "H111 1.50, H112 1.50, H110 1.50, N85 1.69"}, "bader_charges_e": {"N85": -1.91, "H86": 0.37, "N107": -1.44, "Si109": 2.91}, "moments_muB": {"cell": -0.55, "N85": 0.0, "H86": 0.0, "N107": 0.02, "Si109": 0.0}, "work_function_eV": 3.48, "dipole_e_Å": 0.86}, {"state": "the leaving gas", "is": "a molecule of C₆H₁₅N", "lengths_Å": {"H108–N116": 1.02}, "stiff_vibrations_per_cm": [1307, 1338, 1347, 1493, 2902, 3012, 3470], "bonded_neighbours_Å": {"H108": "N116 1.02", "N116": "H108 1.02, C117 1.46, C114 1.46"}, "bader_charges_e": {"H108": 0.33, "N116": -1.04}, "homo_lumo_gap_eV": {"r²SCAN+rVV10": 5.03}}]}, "structures": {"about": "Positions in Å of the reacting groups and the atoms that hold them, with the vacuum along +z. The slab is periodic in its plane, so two bonded atoms may be printed a cell apart. The minima and saddles are r²SCAN+rVV10's.", "the surface before the step": "Ta73 -2.54 4.39 14.64; Ta74 -2.54 7.33 14.64; Ta76 0.00 2.93 14.64; Ta77 0.00 5.86 14.64; Ta84 -2.54 1.46 14.64; N85 -1.69 5.86 15.87; H86 -1.70 5.86 16.88; N107 -1.69 2.93 15.87; H108 -1.69 2.93 16.88", "the surface after the step": "Ta73 -2.53 4.40 14.64; Ta74 -2.53 7.32 14.64; Ta76 0.00 2.95 14.64; Ta77 0.00 5.86 14.64; Ta84 -2.56 1.46 14.64; N85 -1.69 5.86 15.91; H86 -1.67 2.88 16.88; N107 -1.69 2.91 15.87; Si109 -1.69 5.86 17.61; H110 -0.99 7.05 18.19; H111 -3.07 5.87 18.19; H112 -1.01 4.66 18.19"}, "notes_on_the_results": {"doubts": ["The program warned of the electronic state or energy of the adsorbed complex (unconfirmed state).", "The program warned of the electronic state or energy of the surface after the step (changed order, unconfirmed state)."]}, "run_times": ["search for the step's paths with the learned potential PET-MAD and D3(BJ), 2 runs (133 atoms): 4,769 to 5,247 s each on 16 vCPUs (AMD EPYC, Intel Xeon).", "first guesses at the step's saddles with the learned potential PET-MAD and D3(BJ), 2 runs (133 atoms): 315 to 619 s each on 16 vCPUs (AMD EPYC, Intel Xeon).", "searches for saddles and their ends with a learned potential, and not DFT, 6 runs (133 atoms): 17 to 177 s each on one shared H100.", "turning groups about their bonds, with no energies, 2 runs: 3 to 4 s each on 4 vCPUs (AMD EPYC, Intel Xeon).", "relaxations with a learned potential, and not DFT, 3 runs (111 to 133 atoms): 11 to 29 s each on one shared H100.", "checks of the proposed structures with the learned potential PET-MAD and D3(BJ), 3 runs (133 atoms): 101 to 387 s each on 8 vCPUs (AMD EPYC, Intel Xeon).", "r²SCAN+rVV10 relaxation in our DFT code, with the learned potential PET-MAD choosing the steps (108 atoms): 244 s on 16 vCPUs (Intel Xeon).", "r²SCAN+rVV10 single point in our DFT code, with a search for lower electronic states (108 atoms): 17,747 s on 16 vCPUs (Intel Xeon).", "r²SCAN+rVV10 relaxation of a molecule in our DFT code, with the learned potential PET-MAD choosing the steps, 3 runs (22 to 25 atoms): 37 to 43 s each on 8 vCPUs (AMD EPYC, Intel Xeon).", "r²SCAN+rVV10 single point of a molecule in our DFT code, with a search for lower electronic states, 5 runs (22 to 25 atoms): 34 to 79 s each on 8 vCPUs (AMD EPYC, AMD EPYC 9755, Intel Xeon).", "r²SCAN+rVV10 search for saddles and their ends in our DFT code, with the learned potential PET-MAD choosing the steps, 2 runs (133 atoms): 54,903 to 55,107 s each on 32 vCPUs (Intel Xeon, Intel Xeon 6975P-C).", "r²SCAN+rVV10 relaxation in our DFT code, with the learned potential PET-MAD choosing the steps, 11 runs (111 to 133 atoms): 3,203 to 12,477 s each on 32 vCPUs (AMD EPYC, Intel Xeon).", "r²SCAN+rVV10 single point in our DFT code, with a search for lower electronic states, 13 runs (111 to 133 atoms): 2,928 to 7,921 s each on 32 vCPUs (AMD EPYC, Intel Xeon, Intel Xeon 6975P-C).", "search for the lowest product with the learned potential PET-MAD and D3(BJ) (133 atoms): 341 s on 16 vCPUs (AMD EPYC).", "rev-vdW-DF2 single point of a molecule in our DFT code, with a search for lower electronic states, 2 runs (22 to 25 atoms): 27 to 55 s each on 8 vCPUs (AMD EPYC, Intel Xeon).", "RPBE single point of a molecule in our DFT code, with a search for lower electronic states, 2 runs (22 to 25 atoms): 16 to 28 s each on 8 vCPUs (AMD EPYC, Intel Xeon).", "rev-vdW-DF2 single point in our DFT code, with a search for lower electronic states, 4 runs (108 to 133 atoms): 449 to 679 s each on 32 vCPUs (AMD EPYC 9755, Intel Xeon).", "RPBE single point in our DFT code, with a search for lower electronic states, 4 runs (108 to 133 atoms): 348 to 750 s each on 32 vCPUs (AMD EPYC, AMD EPYC 9755).", "r²SCAN+rVV10 single point in our DFT code, with a search for lower electronic states, 2 runs (108 to 111 atoms): 3,834 to 6,436 s each on 60 vCPUs (AMD EPYC, Intel Xeon).", "r²SCAN+rVV10 force constants by finite differences in our DFT code, 3 runs (111 to 133 atoms): 6,453 to 8,340 s each on 32 vCPUs (AMD EPYC, Intel Xeon).", "r²SCAN+rVV10 force constants by finite differences in our DFT code, 2 runs (22 to 25 atoms): 260 to 372 s each on 8 vCPUs (AMD EPYC, AMD EPYC 9755).", "r²SCAN+rVV10 force constants by finite differences in our DFT code (108 atoms): 3,919 s on 16 vCPUs (Intel Xeon 6975P-C).", "a run of our DFT code that needed more memory, 2 runs (133 atoms): 6,054 to 6,258 s each on 60 vCPUs (AMD EPYC)."]}